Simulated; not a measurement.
{"formula": "Mn3In2F8", "space_group": "C2/m", "property": "altermagnetism and spin splitting", "method": {"name": "r²SCAN+U+rVV10 (U = 1.7 eV on Mn)", "program": "dft", "known_error": "Its classing of a given order agreed with a second analysis for all 137 antiferromagnets in our tests, so it is as sure as the calculated order and structure."}, "notes": ["These values belong to the calculated collinear order, which may well not be the real one, and another order would have others.", "The remaining notes are on the crystal's structure and ground state.", "In our tests on five chlorides and bromides, the gap in r²SCAN with a U was up to 1.5 eV too narrow. We have tested no fluoride, whose gap may be several eV too narrow.", "r²SCAN+U+rVV10 can choose the wrong magnetic order, or give one to a crystal that really has none."], "caution": "The crystal's structure or ground state is in some doubt; see the notes after the results.", "structure": {"cell": {"a": 13.932, "b": 6.368, "c": 5.527, "beta": 108.97}, "sites": [["Mn", "2a", 0, 0, 0], ["Mn", "4h", 0, 0.2587, 0.5], ["In", "4i", 0.3064, 0, 0.8455], ["F", "4i", 0.0775, 0, 0.3972], ["F", "4i", 0.4095, 0, 0.5707], ["F", "8j", 0.0812, 0.2463, 0.8957]], "relaxed_in": "r²SCAN+U+rVV10 (U = 1.7 eV on Mn)", "starting_structure": "a calculated one from the Alexandria database"}, "values": {"is_altermagnet": false, "largest_spin_moment_within_a_sphere_μB": 4.25}, "ground_state": {"method": "r²SCAN+U+rVV10", "program": "dft", "energy_above_hull_meV_per_atom": 88, "magnetic_order": "antiferromagnetic", "kind_of_order_is_decided_in_this_method": false}, "notes_on_the_results": {"notes": ["In the calculated order, spins are opposed in all of the Mn2–Mn2 pairs at 3.07 Å and in none of the Mn1–Mn2 pairs at 3.22 Å. An element's sites are numbered as they come in the structure. The real crystal's pattern can be another.", "It isn't an altermagnet, since a translation takes one spin's atoms to the other's, which makes the two spins' bands the same at every k-point. None of the orders that were searched is one.", "The remaining notes are on the crystal's structure and ground state.", "The magnetic order is undecided, since the lowest states are too close to rank with confidence.", "The gap depends on the order: in r²SCAN+U+rVV10 and on the same k-points, another state, with a net moment of 15.0 μB per formula unit, has a gap that is 0.15 eV narrower."]}}